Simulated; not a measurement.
{"formula": "KAg2VBr6", "space_group": "P1", "property": "magnetic ground state among collinear orders", "method": {"name": "r²SCAN+U+rVV10 (U = 1 eV on V)", "program": "dft", "known_error": "On oxides and halides with a U in our tests, it told rightly whether a magnet has a net moment or is an antiferromagnet in 158 of 184, missed measured ordered moments by 0.3 μB on average, and gave an order to 10 of 11 that really have none. Its competing phases and elements may have used any of our builds. Put on one zero, their energies agreed within 0.13 meV per atom in nine of ten, but about one magnetic run in fifty ended in another state."}, "notes": ["The moments are spins alone, and a site's is that within a sphere whose radius is about 0.4 of its atom's shortest bond.", "In our tests on five chlorides and bromides, the gap in r²SCAN with a U was up to 1.5 eV too narrow.", "With a U, an order of the d orbitals can distort a crystal far more than it really does."], "caution": "Some of these results are doubtful; see the notes after them.", "values": {"magnetic_order": "ferromagnetic", "kind_of_order_is_decided_in_this_method": false, "net_moment_μB_per_formula_unit": 2.0, "magnetisation_T": 0.083, "site_moments_μB": {"V": 1.88}, "list_of_orders": [{"order": "parallel spins", "energy_meV_per_magnetic_atom": 0}, {"order": "spins opposed in none of the V–V pairs at 7.05 Å, all at 7.07 Å and none at 7.63 Å", "energy_meV_per_magnetic_atom": 0.3}, {"order": "spins opposed in all of the V–V pairs at 7.05 Å, all at 7.07 Å and all at 7.63 Å", "energy_meV_per_magnetic_atom": 0.3}, {"order": "spins opposed in all of the V–V pairs at 7.05 Å, all at 7.07 Å and none at 7.63 Å", "energy_meV_per_magnetic_atom": 0.4}]}, "structure": {"cell": {"a": 7.046, "b": 7.065, "c": 7.632, "alpha": 63.15, "beta": 63.25, "gamma": 60.63}, "sites": [["K", "1a", 0, 0, 0], ["Ag", "1a", 0.1804, 0.1747, 0.4574], ["Ag", "1a", 0.702, 0.7076, 0.8776], ["V", "1a", 0.5126, 0.5185, 0.4465], ["Br", "1a", 0.138, 0.7369, 0.6722], ["Br", "1a", 0.333, 0.5443, 0.2101], ["Br", "1a", 0.4479, 0.136, 0.6712], ["Br", "1a", 0.5465, 0.9034, 0.2094], ["Br", "1a", 0.7399, 0.4439, 0.6738], ["Br", "1a", 0.9003, 0.3426, 0.2096]], "relaxed_in": "r²SCAN+U+rVV10 (U = 1 eV on V)", "starting_structure": "a calculated one from the Alexandria database"}, "ground_state": {"method": "r²SCAN+U+rVV10", "program": "dft", "energy_above_hull_meV_per_atom": 51}, "notes_on_the_results": {"notes": ["By their coarse meshes of k-points, the list's energies can be several meV off.", "The crystal's relaxation began in space group R3 with 10 atoms in the primitive cell, and didn't keep that symmetry.", "The magnetic order is undecided, since the lowest states are too close to rank with confidence. One of them has opposed spins and no net moment, and the values are for another. The spins lie 7.0 Å or more apart and hardly couple, so they would be paramagnetic at all but the lowest temperatures.", "This is the lowest state found from nine collinear starts. The list's distances and energies, per V, are from rougher runs with fewer k-points, on the structure relaxed from parallel spins. With the full k-points, and relaxed only where that promised a gain, the best other state lies 0.3 meV per V higher. The gap depends on the order: in r²SCAN+U+rVV10 and on the same k-points, another state, with opposed spins and no net moment, has a gap that is 0.09 eV wider. The list leaves out further states, from +0.6 up.", "The electrons with a U may settle in several states, and this is the lowest that a search found in this cell. The orbitals with a U have less symmetry than the starting structure, and the atoms were free to follow. A run that starts from free atoms' orbitals, with high parallel spins, ends instead in a metal. That lies 27 meV per atom above the lowest state that a search of the orbitals finds, with both on a starting guess that a learned potential had relaxed and DFT hadn't."]}}